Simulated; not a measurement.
{"formula": "Cd(CH4N2S)2(SCN)2·2H2O", "space_group": "P-1", "property": "lattice thermal conductivity", "of": {"temperature_K": 300}, "method": {"name": "the phonons' Boltzmann equation with three-phonon, four-phonon and isotope scattering, and wave-like tunnelling between branches, on forces from r²SCAN+rVV10", "program": "The DFT code, phono3py 4.13 and FourPhonon 1.3, with our own scripts for the force constants", "known_error": "In our tests near 300 K, some in PBEsol, crystals that were too anharmonic for this method or had imaginary modes came out at 0.3 to 4 times the measured value."}, "notes": ["An element's sites are numbered in the order in which the structure lists them.", "Wavevectors q are in the reciprocal axes of the conventional cell.", "The remaining notes are on the crystal's structure and ground state.", "The gap in r²SCAN+rVV10 is typically 20 to 30% too narrow, by our tests."], "caution": "Some of these results are doubtful; see the notes after them.", "structure": {"cell": {"a": 5.76, "b": 7.15, "c": 8.66, "alpha": 75.14, "beta": 77.95, "gamma": 89.74}, "sites": [["Cd", "1a", 0, 0, 0], ["C", "2i", 0.0767, 0.2039, 0.5646], ["C", "2i", 0.4949, 0.2272, 0.0258], ["O", "2i", 0.3088, 0.5721, 0.6831], ["N", "2i", 0.1527, 0.8458, 0.4002], ["N", "2i", 0.1701, 0.3281, 0.4224], ["N", "2i", 0.3062, 0.1471, 0.0765], ["H", "2i", 0.0651, 0.3797, 0.3423], ["H", "2i", 0.2255, 0.9452, 0.2947], ["H", "2i", 0.2567, 0.7861, 0.4793], ["H", "2i", 0.2858, 0.593, 0.7922], ["H", "2i", 0.3061, 0.4312, 0.6999], ["H", "2i", 0.3475, 0.3639, 0.39], ["S", "2i", 0.2424, 0.6621, 0.0414], ["S", "2i", 0.2591, 0.1133, 0.6981]], "relaxed_in": "r²SCAN+rVV10", "starting_structure": "a measured one from the Crystallography Open Database"}, "values": {"conductivity_W_per_m_K": null}, "ground_state": {"method": "r²SCAN+rVV10", "program": "dft", "energy_above_hull_meV_per_atom": 88, "magnetic_order": "none"}, "notes_on_the_results": {"notes": ["The conductivity isn't settled, since the calculation gives its phonons a mean width of 26.1% of their frequencies, counting none as over 100%, which is too wide for the method, whose limit is 8%. That width may be the method's error, since the crystal has stiff bonds, with phonons up to 3580 cm⁻¹, and where such bonds swing, as in a molecular ion, this method can overstate four-phonon scattering. Without four-phonon scattering, whose calculated rates are unsure once they are so high, the mean width would be 4.5%. The fitted force constants give no imaginary phonon.", "Much of the heat would pass by tunnelling between modes, which this method overestimates in a crystal of weakly bound layers, chains or molecules. The solution itself came to 1.26 W/(m K), as a mean over directions. That and the figures below may be far off, and count as no values. In our tests, crystals that were too anharmonic mostly came out at 0.4 to 0.9 times their measured conductivities, but CuI at 4 times. The force constants were fitted to the forces in 142 randomly displaced supercells, with Born charges found by perturbation theory with r²SCAN.", "By direction, the solution came to 1.49 W/(m K) along a, 0.96 along b and 1.20 along c, and its principal values are 0.80, 1.39 and 1.59. The lowest lies 28° from b. The lowest isn't settled, since much of it is tunnelling between modes, which this method overestimates across weakly bound layers or chains. The middle principal value, 1.39, may be too high, since 80% of it is tunnelling between modes, which this method overestimates across weakly bound chains or molecules.", "The heat capacity is 1.88 MJ/(m³ K). In displacements as large as classical thermal motion's, the cubic forces are 17% of the harmonic ones. The strongest bonds set that figure, which says little of a loosely held atom. Over all the modes, most of which carry little heat, the phonons' widths are on average 26.1% of their frequencies, and would be 4.5% without four-phonon scattering. Four-phonon collisions make 42% of the scattering of those that carry the heat.", "Half of the heat is carried by phonons below 34 cm⁻¹, and nine tenths below 84, in a spectrum that reaches 3580 and whose widest gap runs from 2140 to 3374. Half is carried by free paths of over 5.7 nm, in modes that hold 0.65% of the heat capacity. Half is carried by phonons that are faster than 1.8 km/s, and half by those that live longer than 2.4 ps. These medians follow whichever modes still carry the heat, so more scattering can raise them.", "By frequency, in steps of 20 cm⁻¹ from zero, the shares of the heat are 17, 48, 15, 8, 2, 2 and 2%, with 5% above 140. By branch, counted from the lowest at each wavevector, the first 6 carry 29, 28, 20, 5, 3 and 2%, and the other 81 together 12%.", "These are the 8 modes with the largest shares of the heat on this mesh of 175 wavevectors, each with its number of equivalent wavevectors, its frequency, speed and lifetime, and their joint share: branch 1 at q = (0, 1/5, 0), ×2, 17 cm⁻¹, 2.3 km/s, 9.2 ps, 4.9%; branch 3 at q = (0, 1/5, 0), ×2, 34 cm⁻¹, 3.3 km/s, 3.3 ps, 3.6%; branch 1 at q = (0, 0, 1/5), ×2, 15 cm⁻¹, 1.9 km/s, 10 ps, 3.3%; branch 3 at q = (1/7, 0, 1/5), ×2, 38 cm⁻¹, 3.2 km/s, 3.7 ps, 3.2%; branch 1 at q = (1/7, 0, 0), ×2, 13 cm⁻¹, 1.7 km/s, 12 ps, 3.1%; branch 2 at q = (0, 0, 1/5), ×2, 16 cm⁻¹, 1.9 km/s, 11 ps, 3.0%; branch 3 at q = (0, 1/5, 1/5), ×2, 34 cm⁻¹, 2.8 km/s, 3.8 ps, 2.8%; branch 3 at q = (1/7, 0, 0), ×2, 38 cm⁻¹, 4.1 km/s, 1.8 ps, 2.7%. The modes nearest Γ also stand for the longer waves that the mesh misses, so their shares, and those of the lowest frequencies, depend on the mesh. The four-phonon rates are sampled at random, so the lifetime and share of a mode that is scattered mostly that way can be far off.", "It would be 24% higher without four-phonon scattering, the same with one isotope of each element, and the same by relaxation times. Tunnelling between modes gives 78% of it, or 0.98 W/(m K), which is left out of the shares of the heat above. Our own correction for the longest sound waves, which phono3py's mesh samples poorly, gives 5% of the conductivity. In grains of 100 nm, whose walls scatter every phonon, it is 1.24 W/(m K), or 98% as much. That includes 0.98 W/(m K) of tunnelling, which was calculated again with the walls' scattering added to the modes' widths. Of the heat in those grains, tunnelling aside, half is carried below 34 cm⁻¹ and nine tenths below 93, and the lowest three branches carry 76%. Tunnelling isn't calculated again for the mean values without four-phonon scattering and with one isotope of each element, but is held at 0.98 W/(m K).", "By the fitted force constants, the lowest optical mode at Γ is 46 cm⁻¹, with 30% of its kinetic energy on O, 29% on N (16% on N2) and 26% on S (16% on S2); and the lowest mode of the waves that double the cell, at q = (0, 1/2, 1/2), is 23 cm⁻¹, moving the atoms mostly along a, with 30% of its kinetic energy on Cd, 30% on S (17% on S1 and 13% on S2), 19% on N and 11% on C. Under 40 cm⁻¹ the fit can be off by tens of cm⁻¹, and can hide a weak instability. A mode can be low because its atoms are heavy, so these shares needn't show which atom is held most loosely.", "At 300 K its phonons are strongly damped. Heat then also shifts their frequencies, which is left out, and can change the value by a third or more. The widths and the four-phonon share may be too high, and the conductivity too low, since the crystal has stiff bonds, with phonons up to 3580 cm⁻¹, and where such bonds swing, as in a molecular ion, this method can overstate four-phonon scattering. Hydrogen's zero-point motion is large, and its effect on the force constants is left out. In our test, r²SCAN gave LiH 1.5 times its measured conductivity, and NaH 3 times a pressed pellet's.", "In its harmonic spectrum, by frozen waves, a mode at Γ or on the zone's boundary is too soft, beside the calculation's noise, to be sure of its frequency or that it's real.", "The remaining notes are on the crystal's structure and ground state.", "Its volume ends 5% smaller than in the measured structure from which it began. The calculation leaves out thermal and zero-point expansion."]}, "run_times": {"this_property": ["Drawing of randomly displaced supercells: 7 s on 4 vCPUs (Intel Xeon).", "r²SCAN+rVV10 single point, 146 runs: from 3 s (87 atoms, 4 k-points) to 35 s (145 atoms, 6 k-points) on 16 vCPUs, summing to 25 min.", "r²SCAN DFPT permittivity and Born charges with their ground state (29 atoms, 36 k-points, further k-points of its own for the field's response): 16 s on 16 vCPUs (AMD EPYC).", "phono3py and FourPhonon, phonon Boltzmann transport with three-phonon scattering and randomly sampled four-phonon processes, after a fit of force constants to given forces (29 atoms, 175 three-phonon q-points): 27 min on 32 vCPUs (AMD EPYC).", "Together these used 21 vCPU-hours."]}}